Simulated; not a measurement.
{"formula": "FeAs4", "space_group": "C2/m", "property": "infrared spectrum", "method": {"name": "r²SCAN, from the harmonic vibrations at Γ and the Born charges", "program": "dft", "known_error": "In our tests of r²SCAN on 200 measured infrared and Raman lines of 41 crystals, half of the frequencies were within 1.6% and nine in ten within 7%, soft ones worst, but no intensity was compared with a measurement."}, "notes": ["By symmetry, the optical modes are 4Ag + 2Bg, seen in Raman spectra alone; and 2Au + 4Bu, seen in infrared spectra alone.", "Only a few kinds of bond are examined in naming a mode's motion, so it may also stretch others.", "The lines are at their harmonic, transverse frequencies. Stability away from Γ wasn't calculated. Intensities are areas, averaged over directions and for a mole of the formula as it's written. A relative one has the largest as 100, and is null where symmetry forbids the line. Brackets give the direction of the field that is absorbed. Only the main shares of the kinetic energy are given.", "The remaining notes are on the crystal's structure and ground state.", "r²SCAN puts the magnetic metals Cr, Fe and Co too low in energy beside many of their compounds, so one that has been made can seem unstable, most of all where that element is among its competing phases."], "caution": "Some of these results are doubtful; see the notes after them.", "structure": {"cell": {"a": 10.292, "b": 3.753, "c": 4.955, "beta": 108.92}, "sites": [["Fe", "2a", 0, 0, 0], ["As", "4i", 0.2209, 0, 0.323], ["As", "4i", 0.4419, 0, 0.2364]], "relaxed_in": "r²SCAN", "starting_structure": "a calculated one, made by putting other elements into a structure from the Materials Project or the Crystallography Open Database and relaxing it with the learned potential PET-OMat"}, "values": {"infrared_active_lines": 6, "strongest_line_cm-1": null}, "ground_state": {"method": "r²SCAN", "program": "dft", "energy_above_hull_meV_per_atom": 12, "magnetic_order": "none"}, "notes_on_the_results": {"notes": ["In r²SCAN the gap is only 0.22 eV, under the 0.3 eV that we ask of an infrared spectrum. So the spectrum's numbers are only as calculated, and none but the number of lines counts as a value.", "The second strongest line, at 263 cm⁻¹, is 94% as strong as the strongest, so a small error could make them change places.", "The Born charges, as means over directions and each element's atoms, are −4.91 for Fe and 1.23 for As. A line's dipole needn't follow from the mean Born charges, since their principal values run from −6.50 to −2.98 for Fe and from 0.61 to 2.01 for As.", "The remaining notes are on the crystal's structure and ground state.", "In r²SCAN, a gap as narrow as this crystal's is often half the real one, or less."]}, "run_times": {"this_property": ["r²SCAN DFPT Γ-point phonons, permittivity and Born charges with their ground state (5 atoms, 420 k-points, 2,400-point k-mesh for the density and further k-points of its own for the field's response): 58 s on 16 vCPUs (AMD EPYC)."]}}